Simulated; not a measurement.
{"formula": "Ba3FeO5", "space_group": "Pnma", "property": "Bader charges", "method": {"name": "r²SCAN+U (U = 2.5 eV on Fe), with Bader's analysis of the density", "program": "our DFT code", "known_error": "In our tests on over 100 crystals, our DFT code's and VASP's mean charges of an element differed by 0.01 e in the median, and by about 0.3 e at most, in perchlorates, where our DFT code's match a calculation with all the electrons."}, "notes": ["Sites are numbered by element in the order of the structure's list, and are given only where an element's atoms differ by 0.05 e or more.", "A Bader charge is not an oxidation state: in a salt it's usually smaller, and in an alloy it also counts how the atoms share the space.", "Our own script averages the atoms' charges, and gives any maximum of the density on a bond between two like atoms of a non-metal or metalloid to those atoms.", "The remaining notes are on the crystal's structure and ground state.", "Another structure of this formula, one from our own calculations in space group I422, lies 15 meV per atom below the crystal.", "A real form can lie above another if it is made at high pressure or temperature. DFT can also misrank two forms, as r²SCAN puts rutile above anatase, and hcp Co above bcc.", "In our tests on oxides, the gap in r²SCAN with a U missed measured ones by 0.5 eV on average, and was about as often too wide as too narrow.", "r²SCAN+U can choose the wrong magnetic order, or give one to a crystal that really has none."], "structure": {"cell": {"a": 10.432, "b": 8.344, "c": 7.264}, "sites": [["Ba", "4c", 0.0276, 0.25, 0.1235], ["Ba", "8d", 0.1822, 0.0266, 0.5762], ["Fe", "4c", 0.407, 0.25, 0.8007], ["O", "4c", 0.0032, 0.25, 0.4974], ["O", "4c", 0.2341, 0.25, 0.84], ["O", "4c", 0.2824, 0.25, 0.3387], ["O", "8d", 0.0644, 0.5546, 0.2137]], "relaxed_in": "r²SCAN+U (U = 2.5 eV on Fe)", "starting_structure": "a measured one from the Crystallography Open Database"}, "values": {"mean_charges_e": {"Ba": 1.55, "Fe": 1.73, "O": -1.27}, "charges_of_unlike_sites_e": {"O1": -1.21, "O2": -1.27, "O3": -1.45, "O4": -1.23}, "mean_basin_volumes_Å3": {"Ba": 23.7, "Fe": 8.4, "O": 15.7}}, "ground_state": {"method": "r²SCAN+U", "program": "our DFT code", "energy_above_hull_meV_per_atom": 22, "magnetic_order": "antiferromagnetic"}, "run_times": {"this_property": ["Our DFT code, r²SCAN+U single point with Bader charges (72 atoms, 45 k-points, spin-polarised): 5.7 min on 16 vCPUs (AMD EPYC)."]}}